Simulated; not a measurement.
{"formula": "Li2Mn3PuS6", "space_group": "C2/m", "property": "electric field gradients and quadrupole couplings", "method": {"name": "r²SCAN", "program": "dft", "known_error": "In our tests on 74 crystals, none a known magnet or with a U, 83 quadrupole couplings lay typically 10% from the measured ones, but small ones can be far off, and in four salts with nearly degenerate d orbitals Fe's Mössbauer splittings were mostly 1.6 to 3 times too large."}, "notes": ["The gradients are for atoms at rest. Vzz is the tensor's principal value of largest size. A coupling is the size of eQVzz/h, for the isotope's tabulated quadrupole moment Q (Stone, IAEA, INDC(NDS)-0833, 2021). A site's number counts its element's sites in the structure's order.", "Spin–orbit coupling is left out, which can move the gradients at and beside Pu. In our tests it moved some heavy elements' by next to nothing, and Bi's in Bi₂Se₃ by over half.", "The remaining notes are on the crystal's structure and ground state.", "A partly filled 5f shell has several states in r²SCAN, and a calculation can end in one that is up to 0.1 eV per atom above the lowest, with another gap and another ranking of the magnetic orders.", "r²SCAN puts the filled 5f levels of plutonium too high and the empty ones too low, so the real gap may be much wider than r²SCAN's.", "r²SCAN can choose the wrong magnetic order, or give one to a crystal that really has none."], "caution": "Some of these results are doubtful; see the notes after them.", "structure": {"cell": {"a": 6.41, "b": 11.106, "c": 6.491, "beta": 109.29}, "sites": [["Li", "4g", 0, 0.1671, 0], ["Mn", "2c", 0, 0, 0.5], ["Mn", "4h", 0, 0.3342, 0.5], ["Pu", "2b", 0, 0.5, 0], ["S", "4i", 0.2514, 0, 0.2625], ["S", "8j", 0.2458, 0.1679, 0.7347]], "relaxed_in": "r²SCAN", "starting_structure": "a calculated one from the Alexandria database"}, "values": {"sites": {"Li": {"Vzz_1e21_V_per_m2": -0.012, "asymmetry": 0.93, "isotope": "7Li", "quadrupole_coupling_size_MHz": 0.011, "highest_NQR_line_MHz": 0.006}, "Mn1": {"Vzz_1e21_V_per_m2": 1.26, "asymmetry": 0.27, "Vzz_axis": "towards a neighbouring S", "isotope": "55Mn", "quadrupole_coupling_size_MHz": 10.1, "highest_NQR_line_MHz": 2.98}, "Mn2": {"Vzz_1e21_V_per_m2": -0.89, "asymmetry": 0.29, "Vzz_axis": "towards a neighbouring S", "isotope": "55Mn", "quadrupole_coupling_size_MHz": 7.1, "highest_NQR_line_MHz": 2.09}, "Pu": {"Vzz_1e21_V_per_m2": null}, "S1": {"Vzz_1e21_V_per_m2": 1.16, "asymmetry": 0.53, "isotope": "33S", "quadrupole_coupling_size_MHz": 1.95, "highest_NQR_line_MHz": 1.02}, "S2": {"Vzz_1e21_V_per_m2": 1.23, "asymmetry": 0.27, "isotope": "33S", "quadrupole_coupling_size_MHz": 2.06, "highest_NQR_line_MHz": 1.04}}}, "ground_state": {"method": "r²SCAN", "program": "dft", "energy_above_hull_meV_per_atom": 3, "magnetic_order": "antiferromagnetic"}, "notes_on_the_results": {"notes": ["In 10²¹ V/m², Vzz comes out as −18.3 (asymmetry 0.02) at Pu. That isn't given as a value, since the f shell may be partly filled, and this calculation can't be relied on for which of its orbitals are filled.", "By Löwdin's projections, Mn1's d orbitals hold 5.34 electrons, and dxy + dx²−y² − (dxz + dyz)/2 − dz² is +0.03, with z along the axis of Vzz; Mn2's d orbitals hold 5.33 electrons, and dxy + dx²−y² − (dxz + dyz)/2 − dz² is −0.01, with z along the axis of Vzz. These counts move charge from anions to cations, so they compare only between sites with like neighbours, and to about 0.03 electron. A positive imbalance makes Vzz more positive, but uneven p orbitals, which aren't counted, often outweigh it.", "The gradients are those of the magnetic state, whose order, uneven filling of the orbitals or slight distortion can give a site a gradient or an asymmetry that the structure's symmetry forbids. Where it makes a site's atoms differ, the largest is given. Vzz runs from +0.92 to +1.23 at S2. An NQR line leaves out the hyperfine field of that order, which would split it.", "Where the asymmetry is near 1, Vzz's sign and axis say little.", "The remaining notes are on the crystal's structure and ground state.", "The ground state's moments on plutonium are the spins alone, without the orbital moments that spin–orbit coupling brings. The real moments on plutonium, and their order, may be quite different, or they may vanish."]}, "run_times": {"this_property": ["r²SCAN single point with electric field gradients (24 atoms, 96 k-points, spin-polarised): 38 s on 16 vCPUs (AMD EPYC).", "r²SCAN single point (24 atoms, 96 k-points, spin-polarised): 80 s on 16 vCPUs (Intel Xeon).", "Together these used 31 vCPU-minutes."]}}